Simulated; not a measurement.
{"formula": "CaZrO3", "space_group": "Pnma", "property": "point defect", "of": {"defect": "Zr vacancy"}, "method": {"name": "HSE06 supercell at one k-point, with the atoms relaxed from where r²SCAN left them after a search in PBEsol, and corrected for its size, with r²SCAN's changes of energy in a larger supercell of 200 atoms", "program": "VASP 6.6.1, with our DFT code for the band gap and the permittivities, and pydefect 0.10.1 for the correction", "known_error": "This sort of defect wasn't checked systematically, but donors' levels deeper than 0.1 eV were 0.3 eV from measured ones on average, and anion vacancies' 0.5 eV; it binds localised holes less deeply than our study in r²SCAN, by up to 2 eV in the widest gaps; those tests had no larger supercell and no relaxation in the hybrid."}, "notes": ["Charges from +4 to −4 were calculated, in a supercell of 80 atoms whose images lie 11.2 Å apart. There, at one mean-value k-point, away from Γ, VASP relaxed 82 defect structures with PBEsol, and then, with r²SCAN, the best at each charge that the defect held. A relaxation stops, often at its first step in the second functional, once it is predicted to gain under 4 meV more in the first or 8 meV in the second, and that gain is counted. One that runs out of steps may have up to 50 meV left. The size correction (after Kumagai and Oba) uses a static permittivity of 29 to 53 by axis.", "VASP then relaxed the perfect cell and ten of the defect's structures in HSE06, on the same lattice. The perfect cell's atoms moved by up to 0.01 Å, which gained 0.03 eV, and the defect's structures were given the same moves beforehand. The valence-band top is the perfect cell's highest level, moved by r²SCAN's step from its k-point to the true top. The gap of 5.66 eV is HSE06's by our DFT code on r²SCAN's structure, plus the 0.02 eV by which relaxing widened it at the cell's k-point.", "The remaining notes are on the crystal's structure and ground state.", "The gap in r²SCAN is typically 20 to 30% too narrow, by our tests."], "caution": "Some of these results are doubtful; see the notes after them.", "structure": {"cell": {"a": 5.771, "b": 8.013, "c": 5.579}, "sites": [["Ca", "4c", 0.0516, 0.25, 0.4862], ["Zr", "4a", 0, 0, 0], ["O", "4c", 0.4583, 0.25, 0.6078], ["O", "8d", 0.2002, 0.5573, 0.6975]], "relaxed_in": "r²SCAN", "starting_structure": "a measured one from the Crystallography Open Database"}, "values": {"stable_charges": null, "transition_levels": null}, "ground_state": {"method": "r²SCAN", "program": "our DFT code", "energy_above_hull_meV_per_atom": 0, "magnetic_order": "none"}, "notes_on_the_results": {"notes": ["With r²SCAN, VASP also relaxed the states that are stable or nearly so in a larger supercell, of 200 atoms whose images lie 14.9 Å apart, and corrected them likewise. That changed their energies by +0.29 eV at +4, +0.18 eV at +3, +0.29 eV at +2, +0.20 eV at +1, +0.11 eV at 0, +0.04 eV at −1, −0.08 eV at −2, −0.14 eV at −3 and −0.10 eV at −4. HSE06 wasn't run in that cell, and its energies at those charges are given the same changes. A still larger cell might move a level by up to as much again, either way.", "Its levels in HSE06 aren't settled, since not every run finished soundly.", "Counting from the valence-band top, the study from r²SCAN's energies, in HSE06's gap of 5.64 eV on r²SCAN's structure, has (+4/+3) at 0.87 eV; (+3/+1) at 1.32 eV; (+1/0) at 1.44 eV; (0/−3) at 1.70 eV; (−3/−4) at 1.80 eV. That study's energy at a charge of −3 isn't plain r²SCAN's, whose self-interaction tends to spread a carrier. The trapped hole's energy is taken from its orbital, as calculated in the same structure without that carrier. Not all of that study's levels are settled.", "These further numbers aren't settled. By HSE06's own states, at +4, +3, +2, +1, 0, −1, −2, −3 and −4, (+4/+3) lies 0.44 eV above the valence-band top, (+3/0) lies 1.45 eV above the valence-band top, the metastable (−3/−4) lies 1.47 eV above the valence-band top and (0/−4) lies 1.80 eV above the valence-band top.", "The remaining notes are on the crystal's structure and ground state.", "Learned potentials relaxed some other structures of this formula and put them higher, and DFT didn't calculate them, so one may still be lower."]}, "run_times": {"this_property": ["Our DFT code, r²SCAN single point (20 atoms, 36 k-points): 9 s on 4 vCPUs (Intel Xeon 6975P-C).", "Our DFT code, HSE06 single point with band energies (20 atoms, 24 k-points, bands at 5 k-points): 79 s on 16 vCPUs (Intel Xeon).", "Our DFT code, r²SCAN single point with band energies (20 atoms, 90 k-points, bands at 4 k-points): 9 s on 4 vCPUs (AMD EPYC 9R45).", "Our DFT code, r²SCAN DFPT Γ-point phonons, permittivity and Born charges with their ground state (20 atoms, 36 k-points, further k-points of its own for the field's response): 32 s on 16 vCPUs (AMD EPYC).", "pydefect, finite-size charge corrections, 101 runs: 2 to 5 s each on 4 vCPUs, summing to 4.1 min.", "Its runs, timed or not, include those on the perfect crystal, and the semilocal search for the defect's structures."]}}